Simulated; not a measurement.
{"formula": "Na3SbS4", "space_group": "I-43m", "property": "elastic stiffness", "method": {"name": "r²SCAN, from the stresses under strains of about 1% with the atoms relaxed, at 0 K", "program": "dft", "known_error": "In our tests of r²SCAN on semiconductors and insulators without moments, the bulk modulus was typically 6% from the measured one (167 crystals), and the shear modulus 4%, mostly too high (57)."}, "notes": ["The constants are the independent ones, in Voigt's notation.", "The values leave out spin–orbit coupling.", "The remaining notes are on the crystal's structure and ground state.", "The gap in r²SCAN is typically 20 to 30% too narrow, by our tests."], "caution": "Some of these results are doubtful; see the notes after them.", "values": {"bulk_modulus_GPa": null, "shear_modulus_GPa": null, "young_modulus_GPa": null, "poisson_ratio": null, "elastically_stable": false, "elastic_constants_GPa": {"C11": 45.3, "C12": 14.4, "C44": -0.8}, "density_g_per_cm3": 2.87}, "structure": {"cell": {"a": 7.177}, "sites": [["Na", "6b", 0, 0.5, 0.5], ["Sb", "2a", 0, 0, 0], ["S", "8c", 0.1887, 0.1887, 0.1887]], "relaxed_in": "r²SCAN", "starting_structure": "a calculated one from the Materials Project"}, "ground_state": {"method": "r²SCAN", "program": "dft", "energy_above_hull_meV_per_atom": 5, "magnetic_order": "none"}, "notes_on_the_results": {"notes": ["The crystal is mechanically unstable, and has no moduli: the strain ε₆ lowers its energy. That strain's stiffness is so near zero that a small error could reverse this.", "The remaining notes are on the crystal's structure and ground state.", "The crystal lies 5 meV per atom above another structure of this formula, a measured one (COD 4518779) in space group P-42_1c."]}, "run_times": {"this_property": ["r²SCAN relaxation in a fixed cell for the elastic constants, 3 runs (8 atoms, 5×5×5 k-mesh): from 8 s (1 step) to 31 s (6 steps) on 4 vCPUs (AMD EPYC), summing to 69 s."]}}